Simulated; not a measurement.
{"formula": "TeSe", "space_group": "P1", "property": "effective masses", "method": {"name": "r²SCAN+rVV10 without spin–orbit coupling or phonons, as the bare bands' conductivity masses, averaged over each edge's carriers at 300 K", "program": "The DFT code and BoltzTraP2 26.3.1", "known_error": "In our tests against HSE06 with spin–orbit coupling, r²SCAN's mean masses were 8% off for the electrons of 12 semiconductors and 13% off for the holes of nine, which were mostly too light."}, "notes": ["A carrier's mass is the harmonic mean over directions.", "The distance to the next band is the least at one k-point, among the states within 0.1 eV of the edge.", "Spin–orbit coupling on its heavy atoms can change the masses markedly.", "Coordinates of k are in the reciprocal axes of the conventional cell.", "The remaining notes are on the crystal's structure and ground state.", "Without spin–orbit coupling, a narrow gap in r²SCAN+rVV10 of a compound of Sb, Te, Hg or Tl can be too wide as well as too narrow.", "With spin–orbit coupling a gap in r²SCAN+rVV10 is usually too narrow, so it needn't be nearer the real one than the gap without."], "caution": "Some of these results are doubtful; see the notes after them.", "structure": {"cell": {"a": 4.314, "b": 4.361, "c": 10.986, "alpha": 89.07, "beta": 89.46, "gamma": 61.12}, "sites": [["Te", "1a", 0, 0, 0], ["Te", "1a", 0.0043, 0.9924, 0.5149], ["Te", "1a", 0.7362, 0.7229, 0.336], ["Se", "1a", 0.5047, 0.2229, 0.1666], ["Se", "1a", 0.504, 0.23, 0.6816], ["Se", "1a", 0.7339, 0.7725, 0.8357]], "relaxed_in": "r²SCAN+rVV10", "starting_structure": "a calculated one from the Materials Project"}, "values": {"electron_mass_mₑ": 0.15, "electron_masses_by_direction_mₑ": {"at 27° from the normal to the ab plane": 0.1, "at 35° from the normal to the ac plane": 0.17, "at 25° from a": 0.2}, "electron_density_of_states_mass_mₑ": 0.22, "effective_density_of_conduction_states_at_300_K_per_cm3": 2.6e+18, "conduction_bottom_at": "near k = (0.32, −0.33, 0)", "distance_to_the_next_conduction_band_eV": 1.41, "hole_mass_mₑ": 0.29, "hole_masses_by_direction_mₑ": {"at 31° from the normal to the ab plane": 0.18, "at 33° from the normal to the ac plane": 0.37, "at 32° from a": 0.48}, "hole_density_of_states_mass_mₑ": 1.5, "effective_density_of_valence_states_at_300_K_per_cm3": 4.6e+19, "valence_top_at": "near k = (0.24, −0.35, 0.1)", "distance_to_the_next_valence_band_eV": 0.03}, "ground_state": {"method": "r²SCAN+rVV10", "program": "dft", "energy_above_hull_meV_per_atom": 2, "magnetic_order": "none"}, "notes_on_the_results": {"notes": ["A check of the slopes at some points suggests that the interpolation makes the holes about 8% too heavy."]}, "run_times": {"this_property": ["r²SCAN+rVV10 single point with band energies, 5 runs (6 atoms, 140 k-points): from 13 s (bands at 164 k-points) to 27 s (bands at 320 k-points) on 16 vCPUs (AMD EPYC), summing to 88 s.", "r²SCAN+rVV10 single point with band energies (6 atoms, 140 k-points, bands at 2 k-points): 16 s on 4 vCPUs (AMD EPYC).", "BoltzTraP2, band interpolation and Boltzmann transport (6 atoms, 4 bands, 664 irreducible k-points): 10 s on 4 vCPUs (Intel Xeon).", "Together these used 25 vCPU-minutes."]}}